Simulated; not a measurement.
{"formula": "Ca3Pt8Cu", "space_group": "R3m", "property": "electric field gradients and quadrupole couplings", "method": {"name": "r²SCAN", "program": "dft", "known_error": "These runs use's own PAW data, which differ from the ground state's."}, "notes": ["The gradients are for atoms at rest. Vzz is the tensor's principal value of largest size. A coupling is the size of eQVzz/h, for the isotope's tabulated quadrupole moment Q (Stone, IAEA, INDC(NDS)-0833, 2021). A site's number counts its element's sites in the structure's order.", "Spin–orbit coupling is left out, which can move the gradients at and beside Pt. In our tests it moved some heavy elements' by next to nothing, and Bi's in Bi₂Se₃ by over half."], "caution": "Some of these results are doubtful; see the notes after them.", "values": {"sites": {"Ca1": {"Vzz_1e21_V_per_m2": 0.55, "asymmetry": 0.0, "isotope": "43Ca", "quadrupole_coupling_size_MHz": 0.541, "highest_NQR_line_MHz": 0.116}, "Ca2": {"Vzz_1e21_V_per_m2": 0.09, "asymmetry": 0.0, "isotope": "43Ca", "quadrupole_coupling_size_MHz": 0.09, "highest_NQR_line_MHz": 0.019}, "Ca3": {"Vzz_1e21_V_per_m2": 1.03, "asymmetry": 0.0, "isotope": "43Ca", "quadrupole_coupling_size_MHz": 1.02, "highest_NQR_line_MHz": 0.218}, "Pt1": {"Vzz_1e21_V_per_m2": -19.0, "asymmetry": 0.0, "Vzz_axis": "along c"}, "Pt2": {"Vzz_1e21_V_per_m2": -28.8, "asymmetry": 0.0, "Vzz_axis": "along c"}, "Pt3": {"Vzz_1e21_V_per_m2": -23.9, "asymmetry": 0.49, "Vzz_axis": "at 34° to its shortest bond (to Pt)"}, "Pt4": {"Vzz_1e21_V_per_m2": -25.8, "asymmetry": 0.17, "Vzz_axis": "at 34° to its shortest bond (to Pt)"}, "Cu": {"Vzz_1e21_V_per_m2": -1.11, "asymmetry": 0.0, "isotope": "63Cu", "quadrupole_coupling_size_MHz": 5.89, "highest_NQR_line_MHz": 2.95}}}, "structure": {"cell": {"a": 5.36, "c": 26.225}, "sites": [["Ca", "3a", 0, 0, 0], ["Ca", "3a", 0, 0, 0.1295], ["Ca", "3a", 0, 0, 0.5143], ["Pt", "3a", 0, 0, 0.3163], ["Pt", "3a", 0, 0, 0.8171], ["Pt", "9b", 0.167, 0.833, 0.3995], ["Pt", "9b", 0.1665, 0.8335, 0.9011], ["Cu", "3a", 0, 0, 0.6461]], "relaxed_in": "r²SCAN", "starting_structure": "a calculated one from the Alexandria database"}, "ground_state": {"method": "r²SCAN", "program": "dft", "energy_above_hull_meV_per_atom": 48, "magnetic_order": "none"}, "notes_on_the_results": {"notes": ["At Pt1, a coarser mesh of k-points changes the gradient by 5%.", "By Löwdin's projections in the DFT code, Pt2's d orbitals hold 9.05 electrons, and dxy + dx²−y² − (dxz + dyz)/2 − dz² is +0.18, with z along the axis of Vzz; Pt3's d orbitals hold 9.04 electrons, and dxy + dx²−y² − (dxz + dyz)/2 − dz² is +0.20, with z along the axis of Vzz; Pt4's d orbitals hold 9.03 electrons, and dxy + dx²−y² − (dxz + dyz)/2 − dz² is +0.20, with z along the axis of Vzz. These counts move charge from anions to cations, so they compare only between sites with like neighbours, and to about 0.03 electron. A positive imbalance makes Vzz more positive, but uneven p orbitals, which aren't counted, often outweigh it.", "The gradient at Pt1, Pt2, Pt3 and Pt4 is what is left of large parts that cancel.", "At Ca1, Ca2, Ca3 and Cu, a coarser mesh of k-points may change the gradient by up to a quarter, or by 0.04 × 10²¹ V/m² where it is small.", "We haven't compared a gradient at Pt1, Pt2, Pt3 and Pt4 with measurement, so the known error doesn't cover it."]}, "run_times": {"this_property": ["r²SCAN single point with electric field gradients (12 atoms, 864 k-points): 94 s on 4 vCPUs (Intel Xeon).", "r²SCAN single point with electric field gradients on a coarser k-mesh as a check (12 atoms, 500 k-points): 58 s on 4 vCPUs (Intel Xeon).", "r²SCAN single point (12 atoms, 500 k-points): 63 s on 4 vCPUs (AMD EPYC).", "Together these used 14 vCPU-minutes."]}}